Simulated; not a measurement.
{"material": "amorphous Nd₀.₉Al₀.₁O₁.₅ on GaN", "family": "amorphous insulators on GaN and silicon carbide", "design": {"channel": "GaN", "host": "Nd", "guest": "Al", "share": 0.1, "nitrogen": 0}, "what": "one cell of amorphous Nd₀.₉Al₀.₁O₁.₅", "formula": "Al4Nd34O57", "method": "Quenched from the melt with the learned potential PET-MAD, which also gave the vibrations, and relaxed with its cell in r²SCAN (our DFT code). The gap with vibrations is from one snapshot, so its difference from the gap at rest is noisy. A gap is at Γ. It passes over one filled level for every 20 anions, and up to as many empty ones that are spread over fewer than ten atoms. The optical permittivity is from r²SCAN in VASP.", "check_against_measurements": {"summary": "Barriers for holes were compared with 18 photoemission values from three groups, mostly of simple oxides on GaN. A change of insulator within one group's values was 0.63 eV off, against 1.03 eV for predicting no change, but among the metal oxides alone it was hardly better than predicting no change. Barriers for electrons failed the same check (1.6 eV off, no better than no change), and oxynitrides, the interface's own dipole and the other properties are unchecked.", "properties": {"barrier for holes": {"bar": "missed, with an error in a change of 0.63 eV, where 0.5 was allowed and predicting no change gives 1.03", "least_change_taken_as_resolved": "0.65 eV"}}, "failed": {"barrier for electrons": "an error in a change of 1.63 eV, against a bar of 0.50 and 1.60 for predicting no change"}}, "known_limit": "Against 12 measured cases on GaN and SiC, ten of this method's conduction edges were within about 0.8 eV, as often high as low. MgO's was about 3 eV too low, and that of an oxide of Al and Ti 1.5 eV too high. So a change in the barrier for electrons between insulators was no better than predicting none. Where our DFT code holds a lanthanide's 4f shell in the core, it uses pslibrary's PAW files with an added f projector. That projector was set by agreement with VASP, so a repeat in VASP isn't wholly independent.", "caveats": ["The learned potential treated Nd as La. DFT has Nd with its 4f shell in the core, so the edges leave out any 4f levels.", "By our own rule, a cell is partly crystallised if its cations' strongest Bragg peak is over half a perfect crystal's. Glassy ones have 0.15 to 0.4 of it, and some lie between.", "The hybrid's gaps of these glasses can miss those of real films by about 2 eV either way. Silica's is 9.9 eV against a measured 8.9 (Afanas'ev and Stesmans, 2000), and MgO's barriers on GaN are 2.3 eV for holes and 0.1 for electrons, against a measured 1.2 and 2.8 (Supardan and colleagues, 2019)."], "quench_ps": 13.8, "partly_crystallised": false, "density_g_cm3": 6.238, "optical_permittivity_zz": 3.943, "gap_ev": {"r2scan": 3.419, "hse06": 4.382, "dielectric_dependent_pbe0": 5.148, "dielectric_dependent_pbe0_with_vibrations": 4.675}, "cations": {"Al": {"anions_around": 4.0, "median_bond_angstrom": 1.765}, "Nd": {"anions_around": 6.294, "median_bond_angstrom": 2.415}}, "largest_force_left_ev_angstrom": 0.029, "structure_from_learned_potential": {"lattice_angstrom": [[11.825, 0.0, 0.0], [0.0, 11.825, 0.0], [0.0, 0.0, 11.825]], "sites_fractional": [["O", 0.2403, 0.5124, 0.3303], ["Nd", 0.7826, 0.3905, 0.1002], ["O", 0.8712, 0.732, 0.7484], ["O", 0.0226, 0.4001, 0.4523], ["Nd", 0.6925, 0.7947, 0.7831], ["O", 0.0811, 0.4165, 0.0421], ["O", 0.722, 0.6814, 0.9492], ["O", 0.3054, 0.8819, 0.1639], ["O", 0.7378, 0.1838, 0.4462], ["O", 0.6271, 0.4089, 0.934], ["O", 0.7213, 0.9529, 0.1339], ["O", 0.1748, 0.7576, 0.3151], ["O", 0.2317, 0.7461, 0.8569], ["Nd", 0.5354, 0.9071, 0.0542], ["Nd", 0.5372, 0.2288, 0.4987], ["Nd", 0.8464, 0.6604, 0.5453], ["O", 0.3201, 0.4272, 0.8887], ["Nd", 0.4584, 0.4271, 0.2592], ["O", 0.3632, 0.5687, 0.0878], ["O", 0.8902, 0.3206, 0.2509], ["Nd", 0.8096, 0.0525, 0.9748], ["Nd", 0.3053, 0.3135, 0.7333], ["Nd", 0.0112, 0.7443, 0.1994], ["Nd", 0.033, 0.135, 0.7589], ["O", 0.8636, 0.044, 0.3037], ["Nd", 0.051, 0.4379, 0.2511], ["O", 0.0677, 0.7167, 0.025], ["O", 0.1594, 0.2717, 0.2485], ["O", 0.8467, 0.488, 0.632], ["O", 0.5177, 0.636, 0.3497], ["Nd", 0.5361, 0.2444, 0.9961], ["Al", 0.7608, 0.123, 0.7246], ["O", 0.1136, 0.9706, 0.8158], ["Nd", 0.0708, 0.7808, 0.7365], ["O", 0.6716, 0.1871, 0.8265], ["O", 0.968, 0.1985, 0.9782], ["Nd", 0.5439, 0.5831, 0.9762], ["Nd", 0.8233, 0.3587, 0.4609], ["O", 0.391, 0.2914, 0.1299], ["O", 0.0425, 0.6467, 0.5763], ["O", 0.0592, 0.5823, 0.8148], ["O", 0.6333, 0.3743, 0.5952], ["Nd", 0.0317, 0.1223, 0.205], ["Nd", 0.3673, 0.6902, 0.2265], ["O", 0.6748, 0.7568, 0.5747], ["O", 0.5707, 0.282, 0.3041], ["Nd", 0.7322, 0.3782, 0.7662], ["Nd", 0.3773, 0.775, 0.7355], ["Nd", 0.6958, 0.6525, 0.2482], ["O", 0.2272, 0.46, 0.6035], ["O", 0.4065, 0.6805, 0.5599], ["Nd", 0.221, 0.6481, 0.4927], ["O", 0.8407, 0.7998, 0.3014], ["Al", 0.2347, 0.8928, 0.2993], ["Nd", 0.5501, 0.5471, 0.53], ["O", 0.3511, 0.9074, 0.3902], ["Nd", 0.6743, 0.1281, 0.2517], ["O", 0.626, 0.4925, 0.1584], ["Nd", 0.2072, 0.5749, 0.9493], ["Nd", 0.3398, 0.1134, 0.2314], ["O", 0.6338, 0.9746, 0.3868], ["O", 0.5406, 0.7297, 0.1318], ["Nd", 0.0402, 0.4572, 0.666], ["O", 0.6681, 0.0485, 0.6367], ["Nd", 0.9057, 0.6244, 0.9377], ["Nd", 0.2299, 0.334, 0.446], ["Al", 0.0015, 0.3393, 0.9394], ["Nd", 0.216, 0.9214, 0.9753], ["Nd", 0.2778, 0.03, 0.5481], ["O", 0.1549, 0.0147, 0.3166], ["O", 0.8599, 0.0276, 0.782], ["O", 0.2098, 0.827, 0.6094], ["O", 0.4129, 0.173, 0.6444], ["Nd", 0.2375, 0.2808, 0.0176], ["O", 0.9561, 0.928, 0.1273], ["O", 0.4333, 0.4025, 0.4584], ["Nd", 0.5007, 0.0561, 0.7762], ["O", 0.1686, 0.1907, 0.6166], ["O", 0.7402, 0.5454, 0.4171], ["O", 0.0999, 0.3168, 0.8263], ["O", 0.893, 0.5785, 0.1593], ["Al", 0.8373, 0.9244, 0.2197], ["O", 0.7209, 0.2037, 0.0721], ["O", 0.198, 0.0971, 0.0793], ["O", 0.3993, 0.92, 0.8968], ["O", 0.5083, 0.0822, 0.1346], ["Nd", 0.7882, 0.0068, 0.4867], ["O", 0.8796, 0.4203, 0.9124], ["O", 0.5344, 0.6707, 0.7982], ["Nd", 0.5189, 0.8409, 0.4717], ["O", 0.3808, 0.1918, 0.8857], ["O", 0.4396, 0.9328, 0.6298], ["O", 0.853, 0.2312, 0.6737], ["O", 0.6468, 0.9545, 0.8983], ["O", 0.3482, 0.1689, 0.416]]}, "structure_after_r2scan": {"lattice_angstrom": [[11.615, -0.159, 0.009], [-0.159, 11.672, 0.215], [0.009, 0.215, 11.638]], "sites_fractional": [["O", 0.2463, 0.5105, 0.3217], ["Nd", 0.7777, 0.4069, 0.0986], ["O", 0.8851, 0.7364, 0.7519], ["O", 0.0182, 0.4026, 0.4528], ["Nd", 0.7095, 0.8051, 0.7897], ["O", 0.0881, 0.4048, 0.0387], ["O", 0.7343, 0.6796, 0.9577], ["O", 0.3128, 0.8747, 0.1646], ["O", 0.7297, 0.1958, 0.4392], ["O", 0.6266, 0.4198, 0.9381], ["O", 0.7262, 0.9626, 0.1342], ["O", 0.1792, 0.7476, 0.3176], ["O", 0.2422, 0.7364, 0.8593], ["Nd", 0.5348, 0.91, 0.0537], ["Nd", 0.5319, 0.2229, 0.4986], ["Nd", 0.8476, 0.6726, 0.5477], ["O", 0.3306, 0.4279, 0.8788], ["Nd", 0.4402, 0.4165, 0.2504], ["O", 0.3675, 0.5626, 0.0853], ["O", 0.8685, 0.3351, 0.2597], ["Nd", 0.7979, 0.0708, 0.9712], ["Nd", 0.3023, 0.3152, 0.7269], ["Nd", 0.0127, 0.7407, 0.202], ["Nd", 0.0315, 0.1291, 0.7589], ["O", 0.8667, 0.038, 0.3145], ["Nd", 0.0462, 0.4288, 0.2494], ["O", 0.0783, 0.7249, 0.0235], ["O", 0.1493, 0.2654, 0.2612], ["O", 0.838, 0.5011, 0.6385], ["O", 0.5157, 0.6605, 0.3568], ["Nd", 0.5319, 0.251, 0.998], ["Al", 0.7574, 0.1432, 0.7188], ["O", 0.117, 0.9627, 0.8096], ["Nd", 0.0854, 0.7712, 0.7351], ["O", 0.674, 0.1939, 0.8345], ["O", 0.9758, 0.1876, 0.9663], ["Nd", 0.5473, 0.5904, 0.9765], ["Nd", 0.8181, 0.3671, 0.4644], ["O", 0.3771, 0.2878, 0.1216], ["O", 0.0414, 0.6464, 0.5686], ["O", 0.0662, 0.5752, 0.8114], ["O", 0.6208, 0.3707, 0.6052], ["Nd", 0.043, 0.1025, 0.2141], ["Nd", 0.3656, 0.6851, 0.2237], ["O", 0.707, 0.8139, 0.5746], ["O", 0.5303, 0.2483, 0.2941], ["Nd", 0.7277, 0.3901, 0.7701], ["Nd", 0.3864, 0.7745, 0.7369], ["Nd", 0.6878, 0.6544, 0.2497], ["O", 0.2221, 0.4544, 0.5994], ["O", 0.4107, 0.6696, 0.5716], ["Nd", 0.2247, 0.6372, 0.4943], ["O", 0.8371, 0.7879, 0.3004], ["Al", 0.2422, 0.8858, 0.3032], ["Nd", 0.5417, 0.5353, 0.5235], ["O", 0.3612, 0.9131, 0.3892], ["Nd", 0.6818, 0.1357, 0.2522], ["O", 0.6155, 0.4883, 0.1689], ["Nd", 0.2148, 0.5596, 0.9486], ["Nd", 0.3563, 0.1115, 0.2366], ["O", 0.6232, 0.9799, 0.3824], ["O", 0.5426, 0.7289, 0.1276], ["Nd", 0.0312, 0.4541, 0.663], ["O", 0.6519, 0.0834, 0.6324], ["Nd", 0.9188, 0.6256, 0.9374], ["Nd", 0.2191, 0.3199, 0.4483], ["Al", 0.0022, 0.3357, 0.9334], ["Nd", 0.2154, 0.9059, 0.9759], ["Nd", 0.2773, 0.0237, 0.55], ["O", 0.1594, 0.0025, 0.3291], ["O", 0.8505, 0.0348, 0.7669], ["O", 0.221, 0.819, 0.6017], ["O", 0.4014, 0.1714, 0.645], ["Nd", 0.2318, 0.2586, 0.0047], ["O", 0.9638, 0.9235, 0.1372], ["O", 0.4283, 0.398, 0.4524], ["Nd", 0.4976, 0.0601, 0.7776], ["O", 0.1577, 0.1839, 0.6091], ["O", 0.7292, 0.5543, 0.4258], ["O", 0.1035, 0.3151, 0.8177], ["O", 0.9054, 0.5741, 0.154], ["Al", 0.8382, 0.9221, 0.225], ["O", 0.7248, 0.2183, 0.0713], ["O", 0.2017, 0.0822, 0.0864], ["O", 0.4002, 0.918, 0.8989], ["O", 0.5148, 0.0849, 0.1234], ["Nd", 0.7706, 0.0048, 0.4959], ["O", 0.8813, 0.4209, 0.9138], ["O", 0.5496, 0.6835, 0.7972], ["Nd", 0.5186, 0.8367, 0.475], ["O", 0.3798, 0.1903, 0.8845], ["O", 0.4456, 0.9347, 0.6322], ["O", 0.8571, 0.2563, 0.6767], ["O", 0.6467, 0.9561, 0.8954], ["O", 0.3386, 0.1657, 0.4199]]}, "run_times": ["r²SCAN and HSE06 on the channel's crystal in our DFT code (4 atoms): 11 s on 16 vCPUs (Intel Xeon).", "melt, quench and vibrations of the glass with PET-MAD, 6 runs (95 atoms): 1,573 to 1,672 s each on 4 vCPUs (AMD EPYC).", "r²SCAN relaxation of the glass in our DFT code, 6 runs (95 atoms): 201 to 1,237 s each on 16 vCPUs (Intel Xeon).", "levels of the glass in our DFT code, once with HSE06 and twice with dielectric-dependent PBE0, 6 runs (95 atoms): 348 to 657 s each on 16 vCPUs (Intel Xeon).", "melt and quench of the insulator on the channel with PET-MAD, 10 runs (277 atoms): 1,190 to 2,598 s each on 16 vCPUs (AMD EPYC).", "r²SCAN relaxation of the stack in our DFT code, 10 runs (367 atoms): 561 to 1,844 s each on 16 vCPUs (Intel Xeon)."]}